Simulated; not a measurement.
{"formula": "AlN", "space_group": "F-43m", "property": "point defect", "of": {"defect": "V on Al's site"}, "method": {"name": "HSE06 supercell at one k-point, with the atoms held where r²SCAN left them after a search in PBEsol, and corrected for its size", "program": "VASP 6.6.1, with our DFT code for the band gap and the permittivities, and pydefect 0.10.1 for the correction", "known_error": "Twelve levels of V to Ni in five semiconductors, none an oxide or halide, lay 0.2 eV too near the valence band on average and up to 0.75."}, "notes": ["Where V has a partly filled d or f shell, its levels are less sure, since its structures and spins are r²SCAN's, and a hybrid too can misplace such a shell.", "Only the nearest neighbours are listed, so longer bonds may be left out.", "The remaining notes are on the crystal's structure and ground state.", "The gap in r²SCAN is typically 20 to 30% too narrow, by our tests."], "caution": "Some of these results are doubtful; see the notes after them.", "structure": {"cell": {"a": 4.37}, "sites": [["Al", "4a", 0, 0, 0], ["N", "4c", 0.25, 0.25, 0.25]], "relaxed_in": "r²SCAN", "starting_structure": "a calculated one from the Materials Cloud three-dimensional crystals database, as copied in the data set Massive Atomic Diversity"}, "values": {"host_band_gap_eV": 4.55, "stable_charges": [2, 1, 0], "transition_levels": [{"charges": "+2/+1", "above_valence_band_eV": 1.47, "below_conduction_band_eV": 3.08}, {"charges": "+1/0", "above_valence_band_eV": 2.44, "below_conduction_band_eV": 2.12}]}, "ground_state": {"method": "r²SCAN", "program": "our DFT code", "energy_above_hull_meV_per_atom": 24, "magnetic_order": "none"}, "notes_on_the_results": {"notes": ["Charges from +2 to −4 were calculated, in a supercell of 72 atoms whose images lie 9.8 Å apart. There, at one mean-value k-point, away from Γ, VASP relaxed 31 defect structures with PBEsol, and then, with r²SCAN, the best at each charge that the defect held. A relaxation stops, often at its first step in the second functional, once it is predicted to gain under 4 meV more in the first or 8 meV in the second, and that gain is counted. One that runs out of steps may have up to 50 meV left. The size correction (after Kumagai and Oba) uses a static permittivity of 8.0.", "VASP then ran HSE06 on four of the defect's structures and on the perfect cell, with the atoms held. Those are the states that were stable in r²SCAN or might become so, and the hybrid hasn't tested any other charge. The valence-band top is the perfect cell's highest level, moved by r²SCAN's step from its k-point to the true top, and the gap of 4.6 eV is HSE06's by our DFT code.", "As the Fermi level rises through the gap, the defect's charge goes from +2 to +1, then 0. (+2/+1) lies 1.47 eV above the valence-band top and 3.08 eV below the conduction-band bottom. (+1/0) lies 2.44 eV above the valence-band top and 2.12 eV below the conduction-band bottom. No negative state was found to be stable in the gap (though the crossing (0/−1) lies only 0.13 eV inside the conduction band).", "Counting from the valence-band top, the study from r²SCAN's energies, in the same gap, has (+2/+1) at 1.95 eV; (+1/0) at 2.85 eV.", "At a charge of +2, it has 4 N at 1.82 Å, where Al had 4 N at 1.89 Å. At a charge of +1, with one unpaired electron and 92% of the atoms' spin on one V, it has 4 N at 1.90 Å, where Al had 4 N at 1.89 Å. At a charge of 0, with two unpaired electrons and 96% of the atoms' spin on one V, it has 4 N at 1.99 Å, where Al had 4 N at 1.89 Å.", "HSE06 often makes so wide a gap too narrow, by a few tenths of an eV or, in the widest, by over 2 eV, so levels may lie further from one edge or both than is given, and one just inside the true gap may be missed.", "The remaining notes are on the crystal's structure and ground state.", "The crystal lies 24 meV per atom above another structure of this formula, a measured one (COD 9008860) in space group P6_3mc."]}, "run_times": {"this_property": ["Our DFT code, r²SCAN single point (2 atoms, 432 k-points): 3 s on 4 vCPUs (Intel Xeon).", "Our DFT code, HSE06 single point with band energies (2 atoms, 6×6×6 k-mesh, bands at 1 k-point): 2 s on 16 vCPUs (Intel Xeon).", "Our DFT code, r²SCAN single point with band energies (2 atoms, 10×10×10 k-mesh, bands at 4 k-points): 6 s on 4 vCPUs (Intel Xeon).", "Our DFT code, r²SCAN DFPT Γ-point phonons, permittivity and Born charges with their ground state (2 atoms, 432 k-points, further k-points of its own for the field's response): 6 s on 4 vCPUs (Intel Xeon).", "pydefect, finite-size charge corrections, 34 runs: 2 to 4 s each on 4 vCPUs, summing to 85 s.", "Its runs, timed or not, include those on the perfect crystal, and the semilocal search for the defect's structures."]}}